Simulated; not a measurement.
{"material": "amorphous SiO₂/largely crystalline HfO₂ with an oxide layer of 50% La and 50% Nb", "family": "dipole layers between amorphous silica and largely crystalline hafnia", "design": {"dopant": "La", "codopant": "Nb", "share": 50}, "added_cations_1e14_per_cm2": {"La": 3.63, "Nb": 3.63}, "method": "Learned potentials made this structure. NEP89 quenched the two films, and PET-MAD relaxed them, and then, with every mass set to 25 u, melted the middle of the stack at 5000 K, held it at 3200 K for 4.5 ps, cooled it to 1400 K in 9 ps and then to 100 K, and relaxed it. r²SCAN at 500 eV (PAW, Γ point, dipole correction) then relaxed it for up to 12 steps, towards 0.12 eV/Å. Atoms tagged 0 stayed where the potentials put them, and those tagged 2 moved as one body. The undoped stacks' and crystalline oxides' values were calculated beforehand in the DFT code, with the same PAW files. A threshold shift is the vacuum step of a blank, which is the same stack with a layer of HfO₂, less this stack's.", "check_against_measurements": "This method missed its check: for six elements, differences between mean shifts were 0.32 V off, where 0.25 was allowed and predicting no change gives 0.44. That supports a large change's direction, and not its size. The other quantities are unchecked. No measured shift was compared for Nb.", "limits": "There is no silicon channel, gate metal or fixed charge, and the layer was put at the interface by hand. The potentials have no explicit long-range electrostatics. PET-MAD's energies favour large dipoles more than r²SCAN's do, so it probably exaggerates differences between layers. The slab's free faces can set its gap. The melt's height is fixed by an assumed volume for each oxide, which the added thickness mostly repeats.", "note": "This is one small glass. Its step scatters from glass to glass by 0.6 to 1.2 V, depending on the layer, so only the mean of many is a prediction. A state's shares are as the DFT code divides it among the atoms, and another division would give other shares.", "zero_of_the_shifts": "The blank only adds HfO₂ to HfO₂, which should shift nothing, yet its vacuum step lies 0.26 ± 0.05 V from that of the stack with no layer, for an unknown cause. So the zero of these shifts is unsure by about that much, and those from the blank were mostly more negative than the measured ones.", "threshold_shift_of_all_cells_V": {"mean": -0.347, "standard_error": 0.067, "cells": 127, "mean_from_the_stack_with_no_layer": -0.077}, "r2SCAN": {"vacuum_step_hafnia_less_silica_eV": -1.188, "slab_gap_eV": 3.34, "highest_filled_state_shares": {"O": 0.94, "Si": 0.01, "Hf": 0.04, "La": 0.01, "Nb": 0.0}, "lowest_empty_state_shares": {"O": 0.29, "Si": 0.02, "Hf": 0.0, "La": 0.02, "Nb": 0.67}, "threshold_shift_V": -0.108, "largest_force_left_eV_per_angstrom": 0.084, "dopants": {"La": {"effective_coordination_number": 5.17, "oxygen_bond_angstrom": 2.411, "share_of_its_oxygens_on_Si": 0.26, "share_of_its_oxygens_on_Hf": 0.58}, "Nb": {"effective_coordination_number": 4.57, "oxygen_bond_angstrom": 1.917, "share_of_its_oxygens_on_Si": 0.33, "share_of_its_oxygens_on_Hf": 0.33}}, "Si_O_Si_bridges": 43, "oxygens_on_one_Si": 11, "O_O_bonds": 0}, "structure_from_the_learned_potentials": {"cell_angstrom": [10.5, 10.5, 30.0], "elements": "O O Si O O O O Si O O O Si O O O Si O Si Si O O O O O O O Si O Si Si O O O Si O O Si O Si O Si O O O O Si O O Si O Si O O O O Si O O Si O O Si Si O O Si Si O Si Si O O O O Hf O O O O O O O O O Hf Hf O Hf Hf O O Hf O Hf O O O Hf O Hf Hf O O O O O O Hf Hf O O O Hf Hf O O Hf O Hf O O Hf O O O Hf O O O O Hf Hf O Hf O O O Hf O O O O Hf Hf O La O O O La O Nb O O O O La O Nb O La O Nb O O Nb O O", "tags": "100010011000011001001011001001101010111110011001111100111000010011110011221211122212221211122112112121212221221112121211222212211112221121112121111111111111111111111111", "positions_angstrom": [[6.356, 9.144, 10.055], [10.329, 9.98, 5.643], [3.38, 1.358, 6.346], [6.757, 5.049, 8.54], [0.666, 9.187, 10.141], [6.169, 8.656, 5.843], [4.841, 9.188, 8.025], [3.58, 9.283, 12.223], [1.847, 0.5, 14.794], [3.032, 5.545, 5.418], [8.821, 7.913, 5.719], [7.364, 7.682, 6.386], [7.902, 3.769, 6.571], [6.492, 5.123, 10.96], [2.81, 2.265, 10.395], [0.332, 0.782, 6.461], [10.494, 8.426, 7.751], [4.035, 2.113, 9.371], [10.331, 9.633, 8.84], [9.469, 2.91, 8.567], [0.345, 2.96, 11.042], [4.723, 3.605, 9.167], [5.813, 2.285, 17.067], [5.059, 0.904, 9.764], [10.488, 4.592, 6.863], [1.016, 7.548, 5.452], [10.131, 3.785, 9.85], [3.54, 8.05, 6.08], [9.413, 3.357, 7.006], [4.251, 1.694, 16.857], [7.244, 8.846, 12.913], [0.295, 0.471, 8.065], [7.891, 0.7, 12.025], [10.304, 8.426, 6.121], [4.612, 8.184, 12.767], [1.853, 0.997, 6.026], [0.749, 9.616, 11.692], [4.506, 0.067, 16.441], [1.671, 2.149, 11.54], [4.041, 2.042, 15.055], [8.392, 9.985, 13.038], [9.912, 2.078, 6.139], [6.963, 6.157, 6.083], [6.997, 2.699, 10.248], [0.875, 4.688, 9.327], [3.625, 4.202, 6.184], [1.872, 6.428, 7.583], [1.982, 8.838, 12.432], [7.683, 8.502, 9.428], [3.781, 9.359, 10.59], [6.211, 4.058, 9.728], [9.876, 9.38, 12.544], [3.558, 1.579, 7.953], [3.666, 2.724, 5.494], [3.778, 0.209, 12.995], [4.964, 9.783, 9.56], [1.087, 0.668, 11.686], [4.324, 0.111, 5.879], [2.386, 6.914, 6.1], [5.187, 4.408, 6.551], [7.48, 7.823, 7.986], [7.994, 5.866, 11.051], [4.714, 9.126, 6.424], [2.556, 3.998, 7.407], [8.157, 7.323, 10.421], [7.37, 2.208, 11.786], [3.011, 1.289, 14.008], [2.371, 2.463, 12.983], [6.7, 4.818, 6.928], [1.29, 4.928, 7.819], [9.061, 4.879, 10.362], [8.778, 9.693, 9.31], [6.338, 5.738, 24.518], [1.088, 8.492, 22.757], [2.796, 3.181, 19.14], [1.08, 5.764, 22.566], [2.821, 1.896, 20.742], [4.557, 9.623, 19.07], [4.628, 7.336, 18.428], [4.592, 8.494, 22.746], [4.591, 0.519, 22.561], [6.338, 0.488, 24.513], [4.802, 7.683, 15.278], [2.836, 5.739, 24.512], [9.841, 9.612, 23.055], [8.086, 1.775, 24.15], [2.827, 4.61, 20.938], [8.087, 7.024, 24.148], [1.025, 0.802, 20.474], [9.743, 1.965, 20.652], [2.506, 5.654, 16.262], [4.588, 1.777, 24.144], [4.587, 3.242, 22.755], [4.508, 0.685, 20.402], [6.396, 4.612, 20.844], [9.838, 8.177, 24.582], [6.273, 7.088, 20.62], [8.007, 0.911, 20.464], [6.336, 8.179, 24.569], [4.607, 5.803, 20.42], [4.588, 7.029, 24.139], [3.92, 1.457, 18.562], [6.336, 2.929, 24.579], [0.993, 2.152, 18.879], [1.084, 3.24, 22.754], [9.835, 5.735, 24.518], [8.094, 8.489, 22.757], [9.774, 8.763, 19.151], [9.833, 4.359, 23.048], [9.835, 2.927, 24.575], [7.38, 7.439, 15.094], [9.906, 4.622, 20.821], [8.11, 6.032, 20.473], [2.834, 4.36, 23.048], [9.777, 9.927, 20.881], [2.841, 8.178, 24.569], [2.736, 8.606, 19.206], [9.841, 0.486, 24.527], [9.883, 3.397, 19.093], [9.882, 7.18, 20.637], [2.835, 2.928, 24.575], [2.841, 9.611, 23.044], [8.094, 0.513, 22.57], [4.589, 5.764, 22.562], [8.123, 7.396, 18.836], [1.086, 1.775, 24.146], [2.842, 0.487, 24.511], [6.208, 1.896, 20.154], [8.164, 4.702, 18.938], [6.313, 9.916, 20.933], [6.464, 3.498, 18.707], [6.338, 4.36, 23.049], [8.084, 3.235, 22.755], [1.085, 7.026, 24.146], [6.196, 4.94, 17.231], [8.264, 2.18, 18.529], [8.085, 5.763, 22.566], [1.101, 6.007, 20.5], [3.206, 3.044, 17.062], [2.816, 9.859, 20.911], [1.083, 0.517, 22.566], [7.982, 9.991, 19.054], [6.344, 9.612, 23.044], [6.363, 8.588, 19.291], [7.744, 4.102, 15.083], [0.516, 9.32, 15.422], [10.11, 4.528, 17.15], [1.076, 9.813, 19.097], [2.659, 8.688, 17.108], [7.726, 0.343, 16.74], [1.306, 4.718, 18.922], [0.955, 5.885, 17.15], [8.493, 3.256, 12.371], [4.551, 4.278, 19.092], [0.969, 7.241, 18.666], [10.453, 7.0, 16.079], [8.137, 5.989, 16.708], [6.448, 8.933, 17.24], [4.543, 8.69, 16.802], [2.882, 7.089, 20.515], [4.482, 4.562, 15.798], [6.163, 2.74, 12.789], [6.163, 7.459, 13.761], [8.06, 5.991, 12.678], [9.659, 9.526, 17.194], [7.219, 4.298, 13.408], [5.678, 5.546, 13.747], [8.68, 10.407, 14.578]]}, "structure_after_r2SCAN": {"cell_angstrom": [10.5, 10.5, 30.0], "elements": "O O Si O O O O Si O O O Si O O O Si O Si Si O O O O O O O Si O Si Si O O O Si O O Si O Si O Si O O O O Si O O Si O Si O O O O Si O O Si O O Si Si O O Si Si O Si Si O O O O Hf O O O O O O O O O Hf Hf O Hf Hf O O Hf O Hf O O O Hf O Hf Hf O O O O O O Hf Hf O O O Hf Hf O O Hf O Hf O O Hf O O O Hf O O O O Hf Hf O Hf O O O Hf O O O O Hf Hf O La O O O La O Nb O O O O La O Nb O La O Nb O O Nb O O", "tags": "100010011000011001001011001001101010111110011001111100111000010011110011221211122212221211122112112121212221221112121211222212211112221121112121111111111111111111111111", "positions_angstrom": [[6.333, 9.144, 10.044], [10.329, 9.98, 5.643], [3.38, 1.358, 6.346], [6.757, 5.049, 8.54], [0.622, 9.127, 10.137], [6.169, 8.656, 5.843], [4.841, 9.188, 8.025], [3.474, 9.301, 12.158], [1.659, 0.48, 14.673], [3.032, 5.545, 5.418], [8.821, 7.913, 5.719], [7.364, 7.682, 6.386], [7.902, 3.769, 6.571], [6.466, 5.129, 10.95], [2.769, 2.266, 10.362], [0.332, 0.782, 6.461], [10.494, 8.426, 7.751], [4.023, 2.118, 9.372], [10.331, 9.633, 8.84], [9.469, 2.91, 8.567], [0.287, 2.974, 11.017], [4.723, 3.605, 9.167], [5.502, 2.256, 16.985], [5.05, 0.912, 9.771], [10.488, 4.592, 6.863], [1.016, 7.548, 5.452], [10.099, 3.811, 9.833], [3.54, 8.05, 6.08], [9.413, 3.357, 7.006], [3.944, 1.695, 16.734], [7.142, 8.805, 12.8], [0.295, 0.471, 8.065], [7.803, 0.674, 11.924], [10.304, 8.426, 6.121], [4.496, 8.187, 12.681], [1.853, 0.997, 6.026], [0.66, 9.608, 11.672], [4.146, 0.059, 16.309], [1.594, 2.138, 11.47], [3.85, 2.052, 14.953], [8.257, 9.968, 12.954], [9.912, 2.078, 6.139], [6.963, 6.157, 6.083], [7.002, 2.707, 10.188], [0.855, 4.707, 9.323], [3.625, 4.202, 6.184], [1.872, 6.428, 7.583], [1.896, 8.839, 12.402], [7.67, 8.512, 9.425], [3.716, 9.382, 10.534], [6.204, 4.062, 9.715], [9.783, 9.39, 12.525], [3.558, 1.579, 7.953], [3.666, 2.724, 5.494], [3.661, 0.224, 12.928], [4.945, 9.792, 9.552], [0.998, 0.657, 11.578], [4.324, 0.111, 5.879], [2.386, 6.914, 6.1], [5.187, 4.408, 6.551], [7.48, 7.823, 7.986], [7.969, 5.876, 11.054], [4.714, 9.126, 6.424], [2.556, 3.998, 7.407], [8.137, 7.33, 10.42], [7.319, 2.197, 11.731], [2.838, 1.272, 13.924], [2.233, 2.465, 12.925], [6.7, 4.818, 6.928], [1.29, 4.928, 7.819], [9.033, 4.896, 10.357], [8.766, 9.702, 9.291], [5.958, 5.776, 24.358], [0.708, 8.53, 22.597], [2.438, 3.197, 18.975], [0.7, 5.802, 22.406], [2.459, 1.926, 20.585], [4.187, 9.629, 18.913], [4.276, 7.328, 18.329], [4.212, 8.532, 22.585], [4.211, 0.557, 22.4], [5.959, 0.526, 24.353], [4.561, 7.662, 15.171], [2.456, 5.777, 24.352], [9.461, 9.65, 22.895], [7.707, 1.813, 23.99], [2.456, 4.636, 20.775], [7.707, 7.062, 23.987], [0.669, 0.828, 20.316], [9.39, 1.991, 20.509], [2.162, 5.648, 16.085], [4.208, 1.815, 23.984], [4.207, 3.28, 22.595], [4.144, 0.704, 20.249], [6.025, 4.633, 20.668], [9.458, 8.215, 24.422], [5.908, 7.109, 20.493], [7.648, 0.941, 20.311], [5.956, 8.217, 24.409], [4.225, 5.848, 20.243], [4.208, 7.067, 23.979], [3.562, 1.463, 18.424], [5.956, 2.967, 24.419], [0.633, 2.166, 18.716], [0.704, 3.278, 22.594], [9.455, 5.773, 24.358], [7.714, 8.527, 22.597], [9.407, 8.783, 19.013], [9.454, 4.397, 22.887], [9.455, 2.965, 24.415], [7.156, 7.588, 15.071], [9.542, 4.644, 20.665], [7.74, 6.052, 20.322], [2.455, 4.398, 22.887], [9.409, 9.959, 20.729], [2.462, 8.216, 24.408], [2.367, 8.624, 19.064], [9.462, 0.524, 24.366], [9.523, 3.408, 18.946], [9.511, 7.202, 20.493], [2.456, 2.966, 24.414], [2.461, 9.649, 22.883], [7.714, 0.551, 22.409], [4.209, 5.802, 22.402], [7.751, 7.411, 18.696], [0.706, 1.813, 23.986], [2.463, 0.525, 24.351], [5.84, 1.915, 20.018], [7.808, 4.714, 18.791], [5.938, 9.943, 20.78], [6.101, 3.528, 18.583], [5.958, 4.398, 22.889], [7.705, 3.273, 22.595], [0.705, 7.064, 23.986], [5.853, 4.927, 17.06], [7.911, 2.186, 18.407], [7.706, 5.801, 22.405], [0.73, 6.021, 20.344], [2.876, 3.033, 16.901], [2.446, 9.887, 20.753], [0.704, 0.555, 22.405], [7.62, 10.002, 18.92], [5.965, 9.65, 22.884], [5.999, 8.607, 19.168], [7.582, 4.031, 15.041], [0.248, 9.346, 15.34], [9.77, 4.526, 17.012], [0.715, 9.825, 18.951], [2.314, 8.659, 16.956], [7.416, 0.362, 16.612], [0.96, 4.735, 18.766], [0.625, 5.879, 16.998], [8.427, 3.226, 12.354], [4.183, 4.315, 18.924], [0.603, 7.244, 18.52], [10.119, 7.004, 15.947], [7.816, 5.977, 16.601], [6.087, 8.964, 17.129], [4.211, 8.688, 16.677], [2.503, 7.118, 20.373], [4.146, 4.565, 15.621], [6.08, 2.729, 12.691], [6.006, 7.467, 13.701], [8.012, 5.969, 12.683], [9.323, 9.545, 17.076], [7.124, 4.279, 13.36], [5.586, 5.545, 13.701], [8.478, 10.44, 14.484]]}, "run_times": ["melt and quench of 2 cells with the learned potential PET-MAD, 64 runs (168 atoms): 2,417 to 5,120 s each on 4 vCPUs (AMD EPYC, Intel Xeon).", "r²SCAN relaxation, 127 runs (168 atoms): 125 to 1,059 s each on 16 vCPUs (AMD EPYC, Intel Xeon).", "HSE06 single point, 4 runs (168 atoms): 414 to 1,059 s each on 16 vCPUs (AMD EPYC, Intel Xeon)."]}